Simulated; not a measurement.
{"material": "amorphous Ti₅₈Zr₂₆Ta₁₆ oxide", "family": "amorphous high-κ oxides", "design": {"base": "Ti", "second": "Ta", "second_percent": 16, "third": "Zr", "third_percent": 26, "fourth": null, "fourth_percent": 0, "nitrogen": 0}, "nominal_atomic_percent": {"O": 67.53, "Ta": 5.19, "Ti": 18.83, "Zr": 8.44}, "method": "One cell of this glass, which learned potentials quenched from the melt and DFT then relaxed. One cell's values scatter about the glass's. Springs kept the hot anions from pairing. So fast a quench leaves more disorder than a real glass has, and the composition may really crystallise or unmix. VASP then calculated the cells in r²SCAN+rVV10 at one k-point, without spin. A cell counts as relaxed if no force is over 0.15 eV/Å. A learned potential proposes how the ions follow a strain or a field, and directions in which it slides are pinned. That can leave one cell's modulus a fifth too high. The moduli are Voigt's averages, an upper bound. Neighbours are counted within 1.32 times the cation's usual distance to its three nearest anions, and their means are over the cations. The mean bond length averages each kind of bond's median. The formation energy is from the elements' crystals and molecules, whose runs had their own cutoff and k-meshes, with no correction. The electrons' responses are plain r²SCAN's. The spectrum is of independent electrons on a finer mesh, with the empty bands raised by HSE06's shift. Tauc's line is fitted where α is 30,000 to 200,000 per cm, and no gap is given where it ends well below the cells' lowest transitions. The index is at 633 nm, from ε∞ in a finite field, with that spectrum's dispersion.", "check_against_measurements": {"summary": "Against measurements on dense films and bulk glasses of oxides and oxynitrides, this method's mean error, and its root-mean-square error in a change, were: density 1% low and 5% (45 cases); Young's modulus 18% low and 21% (29 cases); index 1% high and 3% (34 cases); dielectric constant κ 3% low and 37% (76 cases); Tauc gap 13% low and 23% (31 cases, and 1 with no value). Over amorphous materials of all sorts, they were 1% high and 2% for 50 bond lengths, and 1% high and 13% for 53 coordination numbers. No formation energy or thermal conductivity was compared.", "properties": {"density": {"bar": "met", "least_change_taken_as_resolved": "12%"}, "Young's modulus": {"bar": "missed, with an error in a change of 21% (23% among films), against a bar of 11% and 64% for predicting no change", "least_change_taken_as_resolved": "26%"}, "refractive index": {"bar": "missed, with an error in a change of 4.1% among films, against a bar of 3.5% and 19% for predicting no change", "least_change_taken_as_resolved": "7%"}, "dielectric constant κ": {"bar": "missed, with an error in a change of 37% (45% among films), against a bar of 15% and 90% for predicting no change", "least_change_taken_as_resolved": "57%"}, "Tauc gap": {"bar": "missed, with an error in a change of 23%, against a bar of 9% and 39% for predicting no change", "least_change_taken_as_resolved": "26%"}, "mean bond length": {"bar": "missed, with an error in a change of 2.7% among films, against a bar of 2% and 22% for predicting no change", "least_change_taken_as_resolved": "4%"}, "mean coordination number": {"bar": "missed, with an error in a change of 13% (15% among films), against a bar of 10% and 69% for predicting no change", "least_change_taken_as_resolved": "17%"}}}, "atoms_in_the_cell": {"O": 66, "Ta": 4, "Ti": 19, "Zr": 9}, "density_g_per_cm3": 4.989, "youngs_modulus_gpa": 124.917, "mean_coordination": 6.0, "mean_bond_length_angstrom": 2.012, "formation_energy_ev_per_atom": -3.352, "static_dielectric_constant": 22.446, "refractive_index": 2.291, "tauc_gap_ev": 4.155, "bulk_modulus_gpa": 119.058, "shear_modulus_gpa": 47.134, "electronic_dielectric_constant": 4.988, "hse06_gap_between_levels_at_gamma_ev": 4.21, "failures": [], "structure_from_the_learned_potential": {"cubic_cell_side_angstrom": 10.535, "positions_angstrom": {"O": [[3.732, 8.812, 2.075], [2.936, 2.085, 9.662], [0.133, 2.488, 5.564], [3.46, 6.957, 10.219], [10.484, 8.93, 9.282], [8.616, 4.25, 7.288], [8.818, 6.581, 8.911], [4.273, 4.248, 9.174], [7.507, 1.053, 3.368], [5.827, 9.065, 5.036], [4.097, 2.235, 1.833], [4.422, 6.856, 7.215], [1.691, 8.395, 7.448], [0.335, 9.11, 2.194], [8.384, 9.972, 5.191], [5.109, 4.586, 0.971], [1.063, 7.161, 4.656], [9.751, 2.136, 0.475], [0.687, 6.509, 9.79], [1.605, 1.043, 2.08], [3.416, 8.299, 5.567], [5.545, 2.023, 5.337], [0.484, 6.151, 1.675], [7.926, 9.26, 9.145], [9.504, 8.047, 6.735], [8.406, 10.427, 1.111], [0.751, 0.69, 9.84], [6.781, 2.123, 1.027], [8.421, 7.468, 0.75], [4.791, 4.069, 3.685], [3.942, 0.067, 6.345], [2.561, 9.85, 3.961], [10.007, 0.944, 3.666], [7.097, 9.127, 2.785], [5.818, 7.75, 0.764], [1.803, 0.451, 7.506], [8.238, 1.811, 9.002], [1.857, 4.205, 0.029], [2.936, 5.783, 2.2], [2.607, 5.536, 8.088], [2.536, 5.038, 5.043], [6.57, 10.413, 6.98], [9.094, 7.754, 3.798], [3.675, 9.811, 8.796], [0.484, 10.096, 5.436], [0.877, 3.457, 2.645], [5.306, 10.5, 0.584], [2.651, 2.048, 4.398], [9.447, 0.161, 7.53], [5.132, 0.338, 3.464], [5.301, 1.739, 8.513], [6.155, 4.521, 6.937], [6.742, 3.609, 9.469], [7.972, 1.811, 5.969], [7.881, 6.253, 5.495], [4.891, 7.161, 3.658], [6.924, 7.822, 7.116], [10.158, 5.019, 4.768], [8.837, 4.631, 0.504], [3.156, 2.81, 7.12], [0.664, 3.54, 8.046], [2.368, 9.39, 0.256], [5.494, 8.445, 9.085], [6.363, 6.11, 9.029], [0.361, 5.98, 6.925], [6.802, 5.787, 2.758]], "Ta": [[4.337, 2.258, 3.697], [4.396, 8.922, 0.11], [1.672, 9.751, 8.976], [6.595, 0.463, 4.968]], "Ti": [[9.621, 0.848, 5.846], [8.065, 9.272, 7.262], [10.378, 7.267, 8.277], [5.004, 5.45, 2.511], [2.45, 3.739, 8.524], [9.814, 6.853, 5.256], [2.045, 5.934, 0.55], [6.714, 0.301, 1.835], [1.96, 9.759, 2.171], [0.883, 2.069, 3.785], [7.085, 7.627, 9.929], [9.606, 6.215, 0.361], [2.115, 9.768, 5.946], [3.661, 1.25, 7.798], [10.281, 4.111, 6.592], [8.07, 3.026, 0.025], [4.263, 8.912, 3.88], [4.457, 6.026, 8.889], [7.338, 5.765, 7.27]], "Zr": [[1.186, 2.319, 0.582], [9.132, 9.712, 3.055], [5.021, 8.859, 7.084], [6.998, 7.31, 3.895], [2.48, 6.526, 6.298], [1.312, 5.411, 3.517], [4.97, 2.814, 10.524], [9.265, 0.265, 9.764], [6.867, 2.679, 7.544]]}}, "structure_relaxed_by_dft": {"cubic_cell_side_angstrom": 10.532, "positions_angstrom": {"O": [[3.733, 8.813, 2.071], [2.928, 2.082, 9.653], [0.133, 2.482, 5.565], [3.462, 6.956, 10.204], [10.469, 8.921, 9.278], [8.615, 4.243, 7.293], [8.807, 6.591, 8.907], [4.27, 4.22, 9.154], [7.514, 1.03, 3.36], [5.83, 9.063, 5.04], [4.081, 2.229, 1.837], [4.421, 6.861, 7.233], [1.679, 8.371, 7.444], [0.346, 9.1, 2.201], [8.381, 9.964, 5.193], [5.072, 4.579, 0.966], [1.065, 7.159, 4.666], [9.744, 2.149, 0.444], [0.687, 6.522, 9.8], [1.587, 1.04, 2.073], [3.419, 8.294, 5.563], [5.541, 2.025, 5.356], [0.484, 6.149, 1.685], [7.943, 9.261, 9.132], [9.509, 8.047, 6.733], [8.411, 10.42, 1.102], [0.758, 0.679, 9.839], [6.779, 2.12, 1.024], [8.433, 7.498, 0.757], [4.789, 4.074, 3.674], [3.943, 0.071, 6.348], [2.572, 9.86, 3.958], [10.001, 0.931, 3.673], [7.087, 9.115, 2.779], [5.807, 7.718, 0.756], [1.801, 0.435, 7.5], [8.216, 1.821, 8.984], [1.858, 4.213, 0.025], [2.93, 5.794, 2.205], [2.591, 5.537, 8.094], [2.541, 5.036, 5.055], [6.573, 10.414, 6.98], [9.091, 7.759, 3.815], [3.669, 9.78, 8.79], [0.482, 10.084, 5.444], [0.886, 3.459, 2.648], [5.294, 10.506, 0.59], [2.644, 2.041, 4.401], [9.451, 0.164, 7.525], [5.128, 0.343, 3.474], [5.29, 1.721, 8.513], [6.147, 4.523, 6.947], [6.732, 3.615, 9.463], [7.974, 1.799, 5.957], [7.886, 6.247, 5.504], [4.893, 7.161, 3.657], [6.926, 7.822, 7.114], [10.158, 5.009, 4.772], [8.825, 4.65, 0.484], [3.137, 2.815, 7.117], [0.652, 3.525, 8.068], [2.365, 9.382, 0.253], [5.542, 8.504, 9.089], [6.352, 6.123, 9.034], [0.351, 5.967, 6.929], [6.81, 5.788, 2.756]], "Ta": [[4.334, 2.258, 3.703], [4.399, 8.914, 0.105], [1.664, 9.729, 8.968], [6.598, 0.462, 4.972]], "Ti": [[9.632, 0.85, 5.833], [8.078, 9.264, 7.244], [10.383, 7.259, 8.28], [5.017, 5.458, 2.501], [2.441, 3.752, 8.525], [9.806, 6.842, 5.261], [2.048, 5.941, 0.56], [6.721, 0.303, 1.818], [1.962, 9.76, 2.162], [0.881, 2.067, 3.777], [7.099, 7.639, 9.92], [9.605, 6.231, 0.375], [2.125, 9.768, 5.927], [3.644, 1.255, 7.795], [10.281, 4.104, 6.602], [8.062, 3.039, 0.02], [4.266, 8.919, 3.871], [4.46, 5.998, 8.891], [7.34, 5.76, 7.279]], "Zr": [[1.189, 2.317, 0.564], [9.122, 9.706, 3.04], [5.024, 8.861, 7.096], [6.994, 7.32, 3.905], [2.481, 6.533, 6.304], [1.318, 5.412, 3.526], [4.969, 2.796, 10.52], [9.264, 0.283, 9.735], [6.857, 2.659, 7.534]]}}, "run_times": ["melt and quench on the learned potential PET-MAD-S 1.6 (with VASP's single points, to correct its pressure), 6 runs (98 to 102 atoms): 7,179 to 8,270 s each on 4 vCPUs (AMD EPYC).", "r²SCAN+rVV10 relaxation in VASP, 6 runs (98 to 102 atoms): 443 to 8,703 s each on 16 vCPUs (AMD EPYC, Intel Xeon).", "r²SCAN response to a field in VASP, 4 runs (98 to 102 atoms): 1,104 to 3,494 s each on 16 vCPUs (AMD EPYC, Intel Xeon).", "r²SCAN+rVV10 force constants in VASP, 4 runs (98 to 102 atoms): 760 to 1,284 s each on 16 vCPUs (AMD EPYC).", "r²SCAN+rVV10 elastic constants in VASP, 6 runs (98 to 102 atoms): 1,476 to 3,054 s each on 16 vCPUs (AMD EPYC).", "HSE06 levels in VASP, 4 runs (98 to 102 atoms): 233 to 340 s each on 16 vCPUs (AMD EPYC, Intel Xeon).", "r²SCAN optical spectrum in VASP, 4 runs (98 to 102 atoms): 502 to 968 s each on 16 vCPUs (AMD EPYC, Intel Xeon)."]}